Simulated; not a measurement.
{"formula": "Ag6SnTe4", "space_group": "Fmm2", "property": "lattice thermal conductivity", "of": {"temperature_K": 600}, "method": {"name": "the phonons' Boltzmann equation with three-phonon, four-phonon and isotope scattering but none by electrons, and wave-like tunnelling between branches, on forces from r²SCAN+rVV10", "program": "The DFT code, phono3py 4.13 and FourPhonon 1.3, with our own scripts for the force constants", "known_error": "In our tests near 300 K, some in PBEsol, crystals that were too anharmonic for this method or had imaginary modes came out at 0.3 to 4 times the measured value."}, "notes": ["The crystal is taken as perfectly ordered, and any mixing of its elements on one kind of site, as in a solid solution, would usually lower the conductivity, and greatly if their masses differ widely.", "An element's sites are numbered in the order in which the structure lists them.", "The supercells' electrons are smeared by 0.2 eV, which weakens any anomaly that comes from the Fermi surface.", "Wavevectors q are in the reciprocal axes of the conventional cell.", "The values leave out spin–orbit coupling.", "The remaining notes are on the crystal's structure and ground state.", "r²SCAN+rVV10 puts Cu's and Ag's filled d levels too high, so such a compound's gap is typically 0.6 to 1.1 eV too narrow, and can close."], "caution": "Some of these results are doubtful; see the notes after them.", "structure": {"cell": {"a": 9.645, "b": 10.771, "c": 10.615}, "sites": [["Ag", "8b", 0.25, 0.25, 0], ["Ag", "8c", 0, 0.1394, 0.1121], ["Ag", "8d", 0.1472, 0, 0.8942], ["Sn", "4a", 0, 0, 0.4594], ["Te", "8c", 0, 0.2346, 0.8492], ["Te", "8d", 0.2411, 0, 0.644]], "relaxed_in": "r²SCAN+rVV10", "starting_structure": "a calculated one from the Alexandria database"}, "values": {"conductivity_W_per_m_K": null}, "ground_state": {"method": "r²SCAN+rVV10", "program": "dft", "energy_above_hull_meV_per_atom": 75, "magnetic_order": "none"}, "notes_on_the_results": {"notes": ["The conductivity isn't settled, since in displacements as large as thermal motion's at 600 K the cubic forces are 46.1% of the harmonic ones, and we trust force constants of the lattice at rest only up to 30%. The fitted force constants give no imaginary phonon.", "Its phonons' widths are on average 70.2% of their frequencies, counting none as over 100%, where we trust this perturbation theory only up to 8%. Without four-phonon scattering, whose calculated rates are unsure once they are so high, the mean width would be 45.2%. The solution itself came to 0.20 W/(m K), as a mean over directions. That and the figures below may be far off, and count as no values. In our tests, crystals that were too anharmonic mostly came out at 0.4 to 0.9 times their measured conductivities, but CuI at 4 times. The force constants were fitted to the forces in 128 randomly displaced supercells, without the long-range forces of Born charges, which need a gap.", "By direction, the solution came to 0.23 W/(m K) along a, 0.17 along b and 0.20 along c.", "In r²SCAN+rVV10 the crystal has no gap, or one of under 0.1 eV. Heat that electrons carry, which is most of a good metal's, is left out, and so is their scattering of phonons. In our test, InAs, InSb and black phosphorus, whose calculated gaps are under 0.1 eV, came within 13% of their measured conductivities. Cu, TiC and θ-TaN came within 15% of the lattice's part in published calculations that have that scattering, but W was 4 times as high. Al was about 2 to 3.5 times as high as published even without it. TiN, HfN, TaC and NbC, which were checked for their high values, were 4 to 9 times as high as published lattice parts.", "The heat capacity is 1.65 MJ/(m³ K). In displacements as large as classical thermal motion's, the cubic forces are 46% of the harmonic ones. The strongest bonds set that figure, which says little of a loosely held atom. Over all the modes, most of which carry little heat, the phonons' widths are on average 70.2% of their frequencies, and would be 45.2% without four-phonon scattering. Four-phonon collisions make 45% of the scattering of those that carry the heat.", "Half of the heat is carried by phonons below 22 cm⁻¹, and nine tenths below 105, in a spectrum that reaches 160. Half is carried by free paths of over 0.31 nm, in modes that hold 1.1% of the heat capacity. Half is carried by phonons that are faster than 1.0 km/s, and half by those that live longer than 0.30 ps. These medians follow whichever modes still carry the heat, so more scattering can raise them.", "By frequency, in steps of 20 cm⁻¹ from zero, the shares of the heat are 47, 16, 8, 9, 9, 5 and 2%, with 5% above 140. By branch, counted from the lowest at each wavevector, the first 6 carry 22, 22, 12, 3, 1 and 2%, and the other 27 together 38%.", "These are the 8 modes with the largest shares of the heat on this mesh of 700 wavevectors, each with its number of equivalent wavevectors, its frequency, speed and lifetime, and their joint share: branch 3 at q = (1/7, 0, 0), ×2, 13 cm⁻¹, 2.5 km/s, 2.9 ps, 4.9%; branch 1 at q = (1/7, 0, 0), ×2, 6 cm⁻¹, 1.3 km/s, 9.6 ps, 4.5%; branch 2 at q = (0, 0, 1/5), ×2, 8 cm⁻¹, 1.2 km/s, 7.4 ps, 4.0%; branch 3 at q = (0, 1/5, 0), ×2, 18 cm⁻¹, 2.6 km/s, 1.2 ps, 3.1%; branch 2 at q = (1/7, 0, 0), ×2, 7 cm⁻¹, 1.4 km/s, 4.8 ps, 2.7%; branch 1 at q = (1/7, 0, 1/5), ×4, 10 cm⁻¹, 1.1 km/s, 2.4 ps, 1.9%; branch 2 at q = (1/7, 1/5, 1/5), ×8, 14 cm⁻¹, 1.2 km/s, 1.1 ps, 1.8%; branch 2 at q = (0, 1/5, 0), ×2, 9 cm⁻¹, 1.4 km/s, 2.4 ps, 1.7%. The modes nearest Γ also stand for the longer waves that the mesh misses, so their shares, and those of the lowest frequencies, depend on the mesh. The four-phonon rates are sampled at random, so the lifetime and share of a mode that is scattered mostly that way can be far off.", "It would be 15% higher without four-phonon scattering, the same with one isotope of each element, and the same by relaxation times. Tunnelling between modes gives 89% of it, or 0.18 W/(m K), which is left out of the shares of the heat above. In grains of 100 nm, whose walls scatter every phonon, it is 0.20 W/(m K), or 100% as much. That includes 0.18 W/(m K) of tunnelling, which was calculated again with the walls' scattering added to the modes' widths. Of the heat in those grains, tunnelling aside, half is carried below 22 cm⁻¹ and nine tenths below 105, and the lowest three branches carry 55%. With tunnelling, the conductivity within such a grain is 0.23 W/(m K) along a, 0.17 along b and 0.20 along c. Tunnelling isn't calculated again for the mean values without four-phonon scattering and with one isotope of each element, but is held at 0.18 W/(m K).", "By the fitted force constants, the lowest optical mode at Γ is 27 cm⁻¹, with 78% of its kinetic energy on Ag (59% on Ag1 and 16% on Ag2) and 22% on Te (13% on Te1); and the lowest mode of the waves that double the cell, at the zone-boundary point q = (1, 0, 0), is 18 cm⁻¹, with 68% of its kinetic energy on Ag (40% on Ag1 and 25% on Ag3) and 32% on Te (31% on Te1). Under 40 cm⁻¹ the fit can be off by tens of cm⁻¹, and can hide a weak instability. A mode can be low because its atoms are heavy, so these shares needn't show which atom is held most loosely.", "At 600 K its phonons are strongly damped. Heat then also shifts their frequencies, which is left out, and can change the value by a third or more.", "A separate calculation of its harmonic spectrum, by frozen waves, found no imaginary mode at its own wavevectors."]}, "run_times": {"this_property": ["Drawing of randomly displaced supercells: 2 s on 4 vCPUs (AMD EPYC).", "r²SCAN+rVV10 single point, 132 runs: from 17 s (33 atoms, 24 k-points) to 2.0 min (55 atoms, 16 k-points) on 16 vCPUs, summing to 2.0 h.", "phono3py and FourPhonon, phonon Boltzmann transport with three-phonon scattering and randomly sampled four-phonon processes, after a fit of force constants to given forces (11 atoms, 700 three-phonon q-points): 3.1 min on 16 vCPUs (AMD EPYC).", "Together these used 33 vCPU-hours."]}}